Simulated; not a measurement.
{"formula": "Ba3FeNb2O9", "space_group": "C2/m", "property": "Bader charges", "method": {"name": "r²SCAN+U (U = 2.5 eV on Fe), with Bader's analysis of the density", "program": "our DFT code", "known_error": "In our tests on over 100 crystals, our DFT code's and VASP's mean charges of an element differed by 0.01 e in the median, and by about 0.3 e at most, in perchlorates, where our DFT code's match a calculation with all the electrons."}, "notes": ["Sites are numbered by element in the order of the structure's list, and are given only where an element's atoms differ by 0.05 e or more.", "A Bader charge is not an oxidation state: in a salt it's usually smaller, and in an alloy it also counts how the atoms share the space.", "Our own script averages the atoms' charges, and gives any maximum of the density on a bond between two like atoms of a non-metal or metalloid to those atoms.", "The remaining notes are on the crystal's structure and ground state.", "In our tests on oxides, the gap in r²SCAN with a U missed measured ones by 0.5 eV on average, and was about as often too wide as too narrow.", "r²SCAN+U can choose the wrong magnetic order, or give one to a crystal that really has none.", "With a U, an order of the d orbitals can distort a crystal far more than it really does."], "caution": "The crystal's structure or ground state is in some doubt; see the notes after the results.", "structure": {"cell": {"a": 10.094, "b": 5.762, "c": 7.151, "beta": 90.28}, "sites": [["Ba", "2a", 0, 0, 0], ["Ba", "4i", 0.3346, 0, 0.6649], ["Fe", "2c", 0, 0, 0.5], ["Nb", "4i", 0.3333, 0, 0.176], ["O", "2b", 0, 0.5, 0], ["O", "4e", 0.25, 0.25, 0], ["O", "4i", 0.1746, 0, 0.3222], ["O", "8j", 0.0858, 0.2569, 0.6774]], "relaxed_in": "r²SCAN+U (U = 2.5 eV on Fe)", "starting_structure": "a calculated one, made by putting other elements into a structure from the Materials Project or the Crystallography Open Database and relaxing it with the learned potential PET-OMat"}, "values": {"mean_charges_e": {"Ba": 1.59, "Fe": 1.52, "Nb": 2.8, "O": -1.32}, "charges_of_unlike_sites_e": {"O1": -1.36, "O2": -1.35, "O3": -1.3, "O4": -1.31}, "mean_basin_volumes_Å3": {"Ba": 21.5, "Fe": 9.3, "Nb": 8.9, "O": 12.9}}, "ground_state": {"method": "r²SCAN+U", "program": "our DFT code", "energy_above_hull_meV_per_atom": 0, "magnetic_order": "antiferromagnetic"}, "notes_on_the_results": {"notes": ["The remaining notes are on the crystal's structure and ground state.", "The crystal's structure is within 0.1 Å of space group P-3m1.", "The crystal's relaxation began in space group P-3m1 with 15 atoms in the primitive cell, and didn't keep that symmetry.", "The lowest calculated mixture of competing phases rests on the fitted energy of Fe, with which that metal's compounds are usually off by 0.1 eV for each of its atoms, and seldom by over 0.3. Alloys and other metal-rich compounds of Fe are left out in r²SCAN+U, and one of them might lower the mixture."]}, "run_times": {"this_property": ["Our DFT code, r²SCAN+U single point with Bader charges (30 atoms, 120 k-points, spin-polarised): 84 s on 16 vCPUs (AMD EPYC)."]}}